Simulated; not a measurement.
{"formula": "NdB6", "space_group": "Pm-3m", "property": "the elastic constants, and the bulk, shear and Young's moduli", "method": {"name": "small strains, starting from the crystal as relaxed in MS2", "program": "VASP 6.6.1", "run_in": "MS2", "as_run": ["VASP strained the relaxed crystal, in MS2."], "in_general": "The cell is strained slightly along each independent direction, its atoms are relaxed, and the elastic constants are read from the stresses, in the ground state's own method and magnetic order. The moduli are Hill's means for a dense polycrystal at 0 K. They say how a perfect crystal gives at first, and nothing of when it yields or breaks. Our DFT code, VASP or ABINIT gives the forces and stresses, and our own scripts fit the constants to them. Outside our DFT code they also relax the atoms, and they correct VASP's stress for its cutoff.", "caveats": ["Our PAW files hold the 4f electrons of Nd in the core, as those of a trivalent ion, so its 4f moments and levels are left out unless a method treats that shell by name."]}, "notes": ["VASP strained the relaxed crystal, in MS2."], "caution": "Some of these results are doubtful; see the notes after them.", "values": {"bulk_modulus_in_GPa": 185, "shear_modulus_in_GPa": 115, "Young's_modulus_in_GPa": 286}, "structure": {"cell": {"a": 4.11}, "sites": [["Nd", "1a", 0, 0, 0], ["B", "6f", 0.1997, 0.5, 0.5]], "relaxed_in": "MS2", "starting_structure": "a measured one from the Crystallography Open Database"}, "notes_on_the_results": {"notes": ["Elastic constants in GPa (atoms relaxed under strains of about 2%): C₁₁ = 497, C₁₂ = 29.1, C₄₄ = 68.7.", "A polycrystal, by Hill's mean: bulk modulus 185 GPa, shear modulus 115 GPa, Young's modulus 286 GPa, Poisson's ratio 0.24. The crystal is so anisotropic that the mean is only a rough guide, since Reuss's and Voigt's bounds put the shear modulus between 95.7 and 135 GPa."]}, "run_times": {"this_calculation": ["The learned potential PET-OMat, finite-difference Hessian to precondition DFT's relaxation, 2 runs (7 atoms): 9 to 11 s each on 4 vCPUs (AMD EPYC).", "VASP, MS2 relaxation in a fixed cell for the elastic constants, 2 runs (7 atoms, 17×17×17 k-mesh, 3 steps): 6.2 to 7.5 min each on 16 vCPUs (AMD EPYC).", "Together these used 3.7 vCPU-hours."]}}